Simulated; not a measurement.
{"formula": "Na2Cu2PaSe4", "space_group": "C2/m", "property": "refractive index and optical absorption", "method": {"name": "r²SCAN by independent particles, moved to HSE06's gap, without excitons, local fields, phonons or spin–orbit coupling", "program": "dft", "known_error": "We have no test on magnets, and in our tests on 54 other crystals with direct gaps over 1.2 eV, it missed the refractive index measured below the gap by 3% on average."}, "notes": ["Spin–orbit coupling, which is left out, splits a partly filled f shell, and may change the gap and this spectrum markedly.", "The onsets share the error of HSE06's gap. We have no test on such magnets, and in our tests on four magnetic dioxides of actinides HSE06 missed the measured gap by 0.3 eV on average.", "The remaining notes are on the crystal's structure and ground state.", "Few compounds of Pa have been made, so a missing competing phase is likelier than usual.", "A partly filled 5f shell has several states in r²SCAN, and a calculation can end in one that is up to 0.1 eV per atom above the lowest, with another gap and another ranking of the magnetic orders.", "r²SCAN puts the filled 5f levels of protactinium too high and the empty ones too low, so the real gap may be much wider than r²SCAN's.", "With spin–orbit coupling a gap in r²SCAN is usually too narrow, so it needn't be nearer the real one than the gap without.", "r²SCAN can choose the wrong magnetic order, or give one to a crystal that really has none."], "caution": "Some of these results are doubtful; see the notes after them.", "values": {"refractive_index_at_long_wavelengths": 2.51, "electronic_permittivity": 6.29, "refractive_index_at_589_nm": 2.72, "refractive_index_at_589_nm_by_polarisation": {"nearly perpendicular to the ab plane": 2.57, "at 38° from b": 2.78, "at 38° from a": 2.8}, "birefringence_at_long_wavelengths": 0.2, "birefringence_at_589_nm": 0.232, "abbe_number": null, "onset_of_direct_absorption_at_1_per_μm_eV": 1.65, "onset_above_band_gap_eV": 0.05, "onset_of_direct_absorption_at_10_per_μm_eV": 3.19, "direct_absorption_at_589_nm_per_μm": 1.3, "efficiency_of_an_ideal_solar_cell_0.5_μm_thick_by_direct_absorption_percent": 18.6}, "structure": {"cell": {"a": 14.62, "b": 4.04, "c": 7.561, "beta": 113.09}, "sites": [["Na", "4i", 0.136, 0, 0.5683], ["Cu", "4i", 0.3133, 0, 0.003], ["Pa", "2a", 0, 0, 0], ["Se", "4i", 0.2114, 0, 0.2061], ["Se", "4i", 0.4831, 0, 0.2544]], "relaxed_in": "r²SCAN", "starting_structure": "a calculated one from the Alexandria database"}, "ground_state": {"method": "r²SCAN", "program": "dft", "energy_above_hull_meV_per_atom": 32, "magnetic_order": "antiferromagnetic"}, "notes_on_the_results": {"notes": ["Every transition is moved up by 0.98 eV, which makes the least direct gap 1.60 eV, as in HSE06. That is also its band gap.", "The transition across r²SCAN's least direct gap is weak: its Kane energy 2|p|²/m is 0.02 eV, as a mean over polarisations. The first transition at that point whose mean Kane energy is 1 eV or more lies 1.11 eV higher.", "Some polarisation reaches 1 per μm at 1.60 eV, but from 2.21 to 2.37 eV none does, and only at 2.47 eV do they all. The first polarisation lies at 8° from a and the last perpendicular to the bc plane, 32° apart. In between, the strongest absorption falls back to 0.53 per μm, at 2.34 eV.", "Up to 9 eV, the mean ε₂, smoothed by 0.1 eV, has peaks of 7.7 at 4.1 eV and 8.0 at 7.4 eV.", "Light of 589 nm lies above the direct gap, so the index there is the real part of a complex one, which we haven't tested and which can change fast with the wavelength. The mean index rises by 0.2413 from 656 to 486 nm, for an Abbe number of 7.1, which doesn't count, since the crystal absorbs at or near those wavelengths.", "Sunlight (AM1.5G) offers 25.5 mA/cm² above the band gap of 1.60 eV, of which a film 500 nm thick on a mirror, with no reflection at its front, absorbs 15.7. With only the radiative loss of a perfect absorber with that gap, a film's efficiency would be 18.6%. That is as uncertain as the absorption near the edge.", "The shift exceeds the gap that it corrects, so the strength of the absorption near the edge is uncertain. Where that absorption is strong, the index is uncertain too, even at long wavelengths. In a magnet one shift for all transitions is crude, and those within an ion's own shell, which colour many such crystals, are missing. With Pa, spin–orbit coupling could lower the edge by anything from almost nothing to about 1.2 eV, and no value from this spectrum is corrected for that. If p, d or f levels of Pa form a band edge, spin–orbit coupling mixes them, which can brighten a weak or forbidden transition, though not one that parity forbids, and can shrink the spread between polarisations. r²SCAN misplaces the f levels of Pa, so the transitions from or to them are unreliable.", "A weaker band lies below the main absorption, and the onset at 1 per μm may be either's.", "The remaining notes are on the crystal's structure and ground state.", "The ground state's moments on protactinium are the spins alone, without the orbital moments that spin–orbit coupling brings. The real moments on protactinium, and their order, may be quite different, or they may vanish.", "Against the structure on which the magnetic orders were first compared, the lowest one's relaxation strains the crystal by up to 2.5% and shifts atoms by up to 0.09 Å.", "The ground state's band edges weren't searched for again with spin–orbit coupling, so its gap with that may be too wide."]}, "run_times": {"this_property": ["HSE06 single point with band energies, 2 runs (18 atoms, 18 k-points, bands at 6 k-points, spin-polarised): 14 to 16 min each on 16 vCPUs (Intel Xeon).", "PBEsol+U single point, 2 runs (18 atoms, 8 k-points, spin-polarised): 36 s to 4.3 min each on 4 vCPUs (Intel Xeon).", "PBEsol+U search for the lowest filling of the orbitals (18 atoms, 8 k-points, spin-polarised, light settings): 2.8 min on 4 vCPUs (Intel Xeon).", "r²SCAN single point with independent-particle optics, 2 runs (18 atoms, 320 k-points, spin-polarised): 32 min (1 k-point for the optics, 51 empty bands) and 99 min (101 empty bands, k·p interpolation between the k-points) on 32 vCPUs (Intel Xeon).", "r²SCAN single point with independent-particle optics, with its SCF unconverged (18 atoms, 320 k-points, 1 k-point for the optics, 51 empty bands, spin-polarised): 11 min on 16 vCPUs (Intel Xeon).", "Together these used 81 vCPU-hours."]}}